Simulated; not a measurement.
{"formula": "Li4UO5", "space_group": "I4/m", "property": "point defect", "of": {"defect": "interstitial H"}, "method": {"name": "HSE06 supercell at one k-point, with the atoms held where r²SCAN left them after a search in PBEsol, and corrected for its size", "program": "VASP 6.6.1, with our DFT code for the band gap and the permittivities, and pydefect 0.10.1 for the correction"}, "notes": ["Charges from +1 to −1 were calculated, in a supercell of 80 atoms whose images lie 9.5 Å apart. There, at one mean-value k-point, away from Γ, VASP relaxed 13 defect structures with PBEsol, and then, with r²SCAN, the best at each charge that the defect held. A relaxation stops, often at its first step in the second functional, once it is predicted to gain under 4 meV more in the first or 8 meV in the second, and that gain is counted. One that runs out of steps may have up to 50 meV left. The size correction (after Kumagai and Oba) uses a static permittivity of 13 to 22 by axis.", "Only its likeliest places were calculated, so a lower one may have been missed. Only the nearest neighbours are listed, so longer bonds may be left out.", "The remaining notes are on the crystal's structure and ground state.", "Where empty 5f levels set the gap, that in r²SCAN can be far narrower than a hybrid functional's, and we haven't tested it against measurement.", "With spin–orbit coupling a gap in r²SCAN is usually too narrow, so it needn't be nearer the real one than the gap without."], "caution": "Some of these results are doubtful; see the notes after them.", "values": {"host_band_gap_eV": 4.03, "stable_charges": [1, 0], "transition_levels": [{"charges": "+1/0", "above_valence_band_eV": 2.5, "below_conduction_band_eV": 1.53}]}, "structure": {"cell": {"a": 6.689, "c": 4.44}, "sites": [["Li", "8h", 0.1854, 0.4191, 0], ["U", "2a", 0, 0, 0], ["O", "2b", 0, 0, 0.5], ["O", "8h", 0.0868, 0.7112, 0]], "relaxed_in": "r²SCAN", "starting_structure": "a calculated one from the Materials Project"}, "ground_state": {"method": "r²SCAN", "program": "our DFT code", "energy_above_hull_meV_per_atom": 0, "magnetic_order": "none"}, "notes_on_the_results": {"notes": ["VASP then ran HSE06 on two of the defect's structures and on the perfect cell, with the atoms held. Those are the states that were stable in r²SCAN or might become so, and the hybrid hasn't tested any other charge. The valence-band top is the perfect cell's highest level, moved by r²SCAN's step from its k-point to the true top, and the gap of 4.0 eV is HSE06's by our DFT code. These values leave out spin–orbit coupling, which narrows the ground state's gap by 0.42 eV.", "As the Fermi level rises through the gap, the defect's charge goes from +1 to 0. (+1/0) lies 2.50 eV above the valence-band top and 1.53 eV below the conduction-band bottom. No negative state was found to be stable in the gap.", "Counting from the valence-band top, the study from r²SCAN's energies, in the same gap, has (+1/0) at 2.62 eV.", "At a charge of +1, it has 1 O at 0.97 Å. At a charge of 0, with one unpaired electron and 89% of the atoms' spin on one U, it has 1 O at 0.97 Å.", "Much of the conduction-band bottom lies on U, whose 5f levels r²SCAN misplaces, so the defect's levels are less sure than usual.", "HSE06 often makes so wide a gap too narrow, by a few tenths of an eV or, in the widest, by over 2 eV, so levels may lie further from one edge or both than is given, and one just inside the true gap may be missed.", "The remaining notes are on the crystal's structure and ground state.", "Learned potentials relaxed some other structures of this formula and put them higher, and DFT didn't calculate them, so one may still be lower."], "on_the_method": {"known_error": "This sort of defect wasn't checked systematically, but donors' levels deeper than 0.1 eV were 0.3 eV from measured ones on average, and anion vacancies' 0.5 eV."}}, "run_times": {"this_property": ["Our DFT code, r²SCAN single point (10 atoms, 96 k-points): 4 s on 4 vCPUs (AMD EPYC).", "Our DFT code, HSE06 single point with band energies (10 atoms, 5×5×5 k-mesh, bands at 5 k-points): 42 s on 16 vCPUs (AMD EPYC).", "Our DFT code, r²SCAN single point with band energies (10 atoms, 7×7×7 k-mesh, bands at 4 k-points): 9 s on 4 vCPUs (AMD EPYC).", "Our DFT code, r²SCAN DFPT Γ-point phonons, permittivity and Born charges with their ground state (10 atoms, 160 k-points, 640-point k-mesh for the field's response in a reduced basis, 1,024-point k-mesh for the sum of the electric susceptibility): 1.9 min on 16 vCPUs (AMD EPYC).", "pydefect, finite-size charge corrections, 14 runs: 2 to 3 s each on 4 vCPUs, summing to 29 s.", "Its runs, timed or not, include those on the perfect crystal, and the semilocal search for the defect's structures."]}}